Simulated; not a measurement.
{"formula": "Sc6AsP2S3", "space_group": "C2/m", "property": "orbital make-up of the electronic states", "method": {"name": "r²SCAN, with Löwdin's projections of the states", "program": "our DFT code", "known_error": "In our tests on 61 crystals, our DFT code and VASP agreed within 0.05 eV on a centre and 1 point on a share nine times in ten, but another choice of orbitals often changes a share by 10 to 60% of itself, and typically moves a centre by 0.1 eV, or by 0.3 for an early metal's d and 0.7 for a metal's p."}, "notes": ["Our DFT code projects the states on free atoms' orbitals, made orthogonal by Löwdin's method, and our own script averages over energy, so counts and shares are approximate.", "A shell's centre is the mean energy of the middle 80% of its filled states, over all its element's atoms, and its marks are the means around their 10% and 90% points. Its count includes its share of the bonds, so a formally empty shell has one too.", "Energies are from the Fermi level, and states are counted down to −17 eV. A shell may have gaps between its marks, so its centre is a mean and needn't be a level. Weight in a distant band can pull a mark far out, and the centre too.", "Densities of states are of both spins, and are converged to about 5%, except beside narrow peaks and in dips. Those at the Fermi level are averaged over about 0.1 eV, so beside a steep edge they take in its tail.", "The rest of the states lies in shells that aren't named, such as most elements' outer s, or in no orbital, as between the atoms. Most metals' empty p shells aren't projected on, so their neighbours' counts and shares take in part of that weight.", "The d shell of Sc is wide enough to take in part of the neighbours' states, so its weight in the filled states and at the Fermi level can be too high."], "structure": {"cell": {"a": 16.331, "b": 3.74, "c": 7.505, "beta": 103.34}, "sites": [["Sc", "4i", 0.1681, 0, 0.0932], ["Sc", "4i", 0.1694, 0, 0.5779], ["Sc", "4i", 0.497, 0, 0.7459], ["As", "2a", 0, 0, 0], ["P", "4i", 0.3331, 0, 0.6659], ["S", "2c", 0, 0, 0.5], ["S", "4i", 0.3341, 0, 0.1662]], "relaxed_in": "r²SCAN", "starting_structure": "a calculated one from the Alexandria database"}, "values": {"filled_shells": {"Sc 3d": {"electrons_per_atom": 1.9, "centre_eV": -3.5, "lower_mark_eV": null, "upper_mark_eV": -0.4}, "As 4s": {"electrons_per_atom": 1.6, "centre_eV": -11.64, "lower_mark_eV": -12.0, "upper_mark_eV": -10.5}, "As 4p": {"electrons_per_atom": 4.1, "centre_eV": -3.4, "lower_mark_eV": -5.4, "upper_mark_eV": -2.3}, "P 3p": {"electrons_per_atom": 4.1, "centre_eV": -3.59, "lower_mark_eV": -5.3, "upper_mark_eV": -2.5}, "S 3p": {"electrons_per_atom": 4.8, "centre_eV": -5.26, "lower_mark_eV": -6.4, "upper_mark_eV": -3.8}}, "states_at_the_fermi_level_per_eV_per_atom": 0.36, "mean_states_per_eV_per_atom_in_ranges_from_the_fermi_level": {"−1.5 to 0 eV": 0.17, "−0.3 to 0 eV": 0.31, "0 to 0.3 eV": 0.4, "0 to 1.5 eV": 0.74}, "shares_at_the_fermi_level_percent": {"Sc 3d": 85, "S 3p": 4, "P 3p": 3, "As 4p": 2, "the rest": 6}, "states_at_the_fermi_level_per_eV_per_atom_of_its_element": {"Sc 3d": 0.61, "As 4s": 0.004, "As 4p": 0.078, "P 3p": 0.056, "S 3p": 0.063}}, "ground_state": {"method": "r²SCAN", "program": "our DFT code", "energy_above_hull_meV_per_atom": 5, "magnetic_order": "none"}, "notes_on_the_results": {"notes": ["Part of Sc 3d lies far down, among the s bands, which pull its lower mark down to −8.8 eV, so that isn't given as a value.", "Within 1.5 eV of the Fermi level the density of states, per eV and atom and averaged over about 0.1 eV, is highest (1.32) at the upper end of that range. Within 1.5 eV of the Fermi level it is lowest (0.036) at the lower end of that range."]}, "run_times": {"this_property": ["Our DFT code, r²SCAN single point with density of states (12 atoms, 500 k-points, 2,916-point k-mesh for the density of states): 79 s on 16 vCPUs (AMD EPYC)."]}}